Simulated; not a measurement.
{"formula": "Ca3NiSi3", "space_group": "C2/m", "property": "plasma frequency and Fermi velocity", "method": {"name": "r²SCAN", "program": "The DFT code and BoltzTraP2 26.3.1", "known_error": "In our tests on 28 metals, its plasma frequencies missed the measured ones by 13% in the median and were mostly too high, most of all in the magnets Fe and FeSn, at 1.7 and 2.6 times the measured."}, "notes": ["BoltzTraP2 interpolated the bands from 614 irreducible k-points. The sums over the Fermi surface are at 300 K, without spin–orbit coupling. The plasma frequency is Drude's, unscreened. All electrons are taken to have one mean free path λ, which isn't calculated. Correlations that make electrons heavier are left out."], "values": {"plasma_frequency_eV": 3.07, "rms_fermi_velocity_1e5_m_per_s": 4.27, "resistivity_times_mean_free_path_1e-16_ohm_m2": 23.8, "lowest_plasma_frequency_eV": 1.99, "highest_plasma_frequency_eV": 4.04, "resistivity_times_mean_free_path_along_best_axis_1e-16_ohm_m2": 14.3, "resistivity_times_mean_free_path_along_worst_axis_1e-16_ohm_m2": 52.2}, "structure": {"cell": {"a": 10.676, "b": 4.275, "c": 13.763, "beta": 110.9}, "sites": [["Ca", "4i", 0.0251, 0, 0.384], ["Ca", "4i", 0.1031, 0, 0.9204], ["Ca", "4i", 0.2466, 0, 0.2314], ["Ni", "4i", 0.258, 0, 0.5992], ["Si", "4i", 0.3389, 0, 0.4588], ["Si", "4i", 0.3991, 0, 0.9223], ["Si", "4i", 0.449, 0, 0.7618]], "relaxed_in": "r²SCAN", "starting_structure": "a calculated one from the Alexandria database"}, "ground_state": {"method": "r²SCAN", "program": "dft", "energy_above_hull_meV_per_atom": 47, "magnetic_order": "none"}, "notes_on_the_results": {"notes": ["The plasma frequency is 4.04 eV along b, 2.84 at 6° from the normal to the ab plane and 1.99 at 6° from a, with a root mean square of 3.07. On their own k-mesh, these sums have 0.42 states per eV and atom at the Fermi level.", "The resistivity times λ is 14.3 × 10⁻¹⁶ Ω m² along b, 27.1 at 8° from the normal to the ab plane and 52.2 at 8° from a, with a harmonic mean of 23.8."]}, "run_times": {"this_property": ["r²SCAN single point with band energies, 5 runs (14 atoms, 144 k-points): from 14 s (bands at 82 k-points) to 29 s (bands at 320 k-points) on 16 vCPUs (AMD EPYC), summing to 2.0 min.", "BoltzTraP2, band interpolation and Boltzmann transport, 3 runs (14 atoms, 6 bands): from 3 s (82 irreducible k-points) to 4 s (614 irreducible k-points) on 4 vCPUs (AMD EPYC), summing to 11 s.", "Together these used 32 vCPU-minutes."]}}